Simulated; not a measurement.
{"formula": "C24H22Br6N4O2Pt", "space_group": "P-1", "property": "relaxed structure and formation energy", "method": {"name": "r²SCAN+rVV10", "program": "dft", "known_error": "On molecular and organic crystals with hydrogen in our tests, none with a Hubbard U, it put 14 formation energies 0.1 eV per atom below their measured enthalpies, and made volumes 5% too small, on average. Its competing phases and elements may have used any of our builds. Put on one zero, their energies agreed within 0.13 meV per atom in nine of ten, but about one magnetic run in fifty ended in another state."}, "notes": ["The values with spin–orbit coupling rest on a further run, with no atom moved. All the others leave it out.", "The hull is built from a list of measured and predicted phases of these elements, in the same method. Most of those were relaxed by a learned potential and then loosely by DFT, which in a few left the potential's cell as it was.", "In our tests the cohesive energies of 22 transition metals missed by 0.4 eV per atom on average, and a compound carries its elements' errors in proportion.", "The formation energy leaves out zero-point energy, which matters with so much hydrogen, and in our tests those of compounds rich in N–H bonds lay 0.06 to 0.19 eV per atom below their measured enthalpies.", "The cohesive energy is relative to free atoms, and not to free molecules.", "An organic compound can lie far above the hull and still keep, since its bonds change only over high barriers.", "The groups are judged by their atoms' distances, and leave out bonds to metals.", "A label such as N1 counts that element's sites, in the structure's order.", "The formation energy is relative to N₂ molecules, H₂ molecules, fcc Pt, graphite, O₂ molecules and solid Br₂.", "Our list of phases has no other structure of this formula, so none was compared.", "In a crystal of molecules, the gap in r²SCAN+rVV10 was typically 35 to 45% narrower than by G₀W₀ in our tests."], "structure": {"cell": {"a": 8.198, "b": 9.36, "c": 9.523, "alpha": 82.74, "beta": 72.39, "gamma": 76.35}, "sites": [["N", "2i", 0.3271, 0.2801, 0.4159], ["N", "2i", 0.4506, 0.26, 0.6616], ["H", "2i", 0.091, 0.6597, 0.2813], ["H", "2i", 0.11, 0.7707, 0.4971], ["H", "2i", 0.1443, 0.4336, 0.1457], ["H", "2i", 0.1968, 0.7418, 0.7283], ["H", "2i", 0.2517, -0.0295, 0.5713], ["H", "2i", 0.2911, 0.195, 0.2415], ["H", "2i", 0.3562, 0.0757, 0.4623], ["H", "2i", 0.3338, 0.5854, 0.904], ["H", "2i", 0.4196, 0.865, 0.1964], ["H", "2i", 0.4999, 0.1724, 0.5921], ["H", "2i", 0.4983, 0.6632, 0.0252], ["Pt", "1a", 0, 0, 0], ["C", "2i", 0.1571, 0.5537, 0.3186], ["C", "2i", 0.1877, 0.43, 0.2431], ["C", "2i", 0.1775, 0.6649, 0.5337], ["C", "2i", 0.2112, 0.542, 0.4471], ["C", "2i", 0.2256, 0.6498, 0.6601], ["C", "2i", 0.2719, 0.2951, 0.2966], ["C", "2i", 0.2985, 0.4014, 0.4904], ["C", "2i", 0.3153, 0.511, 0.7068], ["C", "2i", 0.3553, 0.3887, 0.6204], ["C", "2i", 0.368, 0.4916, 0.8367], ["C", "2i", 0.4592, 0.3568, 0.8758], ["C", "2i", 0.502, 0.2416, 0.7835], ["O", "2i", 0.3367, 0.9748, 0.4754], ["Br", "2i", 0.0392, 0.259, 0.9643], ["Br", "2i", 0.0516, 0.9807, 0.2467], ["Br", "2i", 0.3196, 0.9169, 0.8849]], "relaxed_in": "r²SCAN+rVV10", "before_relaxation": {"source": "a measured one from the Crystallography Open Database", "space_group": "P-1", "cell": {"a": 8.2, "b": 9.581, "c": 9.634, "alpha": 83.81, "beta": 73.3, "gamma": 74.96}, "sites": [["N", "2i", 0.3156, 0.2812, 0.412], ["N", "2i", 0.4383, 0.2591, 0.6579], ["H", "2i", 0.0988, 0.648, 0.2788], ["H", "2i", 0.125, 0.7582, 0.4979], ["H", "2i", 0.1441, 0.4425, 0.1524], ["H", "2i", 0.2092, 0.7287, 0.7083], ["H", "2i", 0.2674, 0.0001, 0.5891], ["H", "2i", 0.2761, 0.2169, 0.2414], ["H", "2i", 0.3057, 0.0475, 0.4016], ["H", "2i", 0.3486, 0.5676, 0.886], ["H", "2i", 0.4507, 0.8555, 0.1967], ["H", "2i", 0.4642, 0.1848, 0.6025], ["H", "2i", 0.4998, 0.6605, 0.0493], ["Pt", "1a", 0, 0, 0], ["C", "2i", 0.1533, 0.5559, 0.3129], ["C", "2i", 0.1794, 0.436, 0.2391], ["C", "2i", 0.1798, 0.6644, 0.528], ["C", "2i", 0.208, 0.543, 0.4414], ["C", "2i", 0.2304, 0.6471, 0.652], ["C", "2i", 0.2605, 0.3001, 0.2937], ["C", "2i", 0.2892, 0.4034, 0.4858], ["C", "2i", 0.3147, 0.5086, 0.6992], ["C", "2i", 0.3468, 0.388, 0.615], ["C", "2i", 0.3717, 0.4879, 0.8265], ["C", "2i", 0.4605, 0.3535, 0.8656], ["C", "2i", 0.4906, 0.2386, 0.7773], ["O", "2i", 0.3366, 0.9778, 0.4859], ["Br", "2i", 0.0388, 0.2499, 0.9714], ["Br", "2i", 0.0535, 0.9785, 0.2424], ["Br", "2i", 0.3181, 0.9104, 0.8886]]}}, "values": {"formation_energy_eV_per_atom": -0.184, "energy_above_hull_meV_per_atom": 202, "cohesive_energy_eV_per_atom": 4.87, "band_gap_eV": 2.14, "gap_is_direct": false, "least_direct_gap_eV": 2.17, "density_g_per_cm3": 2.64, "volume_Å3_per_atom": 11.45, "magnetic_order": "none", "formation_energy_with_spin_orbit_eV_per_atom": -0.183, "band_gap_with_spin_orbit_eV": 2.05, "least_direct_gap_with_spin_orbit_eV": 2.06, "covalent_groups_of_non_metals_per_formula_unit": {"C12H9N2": 2, "H2O": 2}, "dimensions_of_bonding": 0, "is_polar": false, "nearest_neighbours_Å": {"H–O": 0.97, "N–H": 1.04, "H–C": 1.08, "N–C": 1.32, "C–C": 1.36, "Pt–Br": 2.49}, "neighbours": {"N1": "2 C at 1.32 and 1.35 Å (118° apart)", "N2": "1 H at 1.04 Å and 2 C at 1.33 and 1.36 Å (C–N–C 123°)", "H1, H2, H3, H4, H6, H8, H9 and H11": "1 C at 1.08 to 1.09 Å", "H5": "1 O at 0.97 Å, facing 1 Br at 2.54 Å (O–H···Br 155°)", "H7": "1 O at 0.98 Å, facing 1 N at 1.88 Å (O–H···N 161°)", "H10": "1 N at 1.04 Å, facing 1 O at 1.71 Å (N–H···O 149°)", "Pt": "6 Br at 2.49 Å [PtBr₆ octahedron]", "C1, C2, C3, C5, C10 and C11": "1 H at 1.08 to 1.09 Å and 2 C at 1.36 to 1.42 Å (C–C–C 119 to 121°)", "C4 and C8": "3 C at 1.41 to 1.42 Å", "C6 and C12": "1 H at 1.08 to 1.09 Å, 1 N at 1.32 to 1.33 Å and 1 C at 1.39 to 1.40 Å (N–C–C 120 to 124°)", "C7 and C9": "1 N at 1.35 to 1.36 Å and 2 C at 1.41 to 1.43 Å", "O": "2 H at 0.97 and 0.98 Å (105° apart)", "Br1, Br2 and Br3": "1 Pt at 2.49 Å"}, "lowest_mixture_of_other_formulas": [{"formula": "C", "share_of_atoms": 0.401}, {"formula": "NH4Br", "space_group": "P-43m", "share_of_atoms": 0.339, "formation_energy_eV_per_atom": -0.6, "structure_is_from": "the Materials Project"}, {"formula": "(H3O)Br·2H2O", "space_group": "Cc", "share_of_atoms": 0.124, "formation_energy_eV_per_atom": -0.978, "structure_is_from": "the Materials Project"}, {"formula": "(NH4)2PtBr6", "space_group": "Fm-3m", "share_of_atoms": 0.096, "formation_energy_eV_per_atom": -0.554, "structure_is_by_analogy": true}, {"formula": "CH4", "space_group": "I-43m", "share_of_atoms": 0.028, "formation_energy_eV_per_atom": -0.258, "structure_is_from": "the Materials Project"}, {"formula": "Pt", "share_of_atoms": 0.011}], "energy_above_that_mixture_meV_per_atom": 202}, "measured": ["The calculation began from the structure of COD 2225009 (Ha, Acta Crystallographica E, 2010, doi:10.1107/S1600536809055196)."], "notes_on_the_results": {"notes": ["DFT reaches this structure both by itself and after a learned potential has taken the relaxation's first steps. No distortion of lower symmetry was looked for, except any that an order of spins or orbitals brings, so the crystal may be unstable against one.", "The strongest bonds, judged by their lengths, form separate C₁₂H₉N₂, PtBr₆ and H₂O groups, and the shortest contact between those is H–O at 1.71 Å. Between atoms other than H it is N–O at 2.67 Å.", "No moments survive from a start with parallel spins.", "The band gap is indirect, from a point near k = (0.6, 0.35, 0.43) to Γ. The least direct gap lies at the zone-boundary point k = (0.5, 0, 0.5). Here k is in the reciprocal axes of the conventional cell."]}, "run_times": {"relaxation_and_ground_state": ["The learned potential PET-MAD, first guess at the structure, which DFT may not use (59 atoms): 39 s on 4 vCPUs (AMD EPYC).", "r²SCAN+rVV10 single point, 3 runs (59 atoms): from 11 s (12 k-points) to 25 s (18 k-points, spin-polarised) on 16 vCPUs (Intel Xeon), summing to 54 s.", "r²SCAN+rVV10 relaxation, 3 runs (59 atoms): from 51 s (72 k-points, 2 steps) to 82 s (18 k-points, 13 steps) on 16 vCPUs (Intel Xeon), summing to 3.1 min.", "r²SCAN+rVV10 single point with band energies, 2 runs (59 atoms, 18 k-points, bands at 69 k-points): 42 to 60 s each on 16 vCPUs (Intel Xeon).", "r²SCAN+rVV10+SOC single point with band energies (59 atoms, 12 k-points, bands at 11 k-points): 62 s on 16 vCPUs (Intel Xeon).", "Together these used 1.9 vCPU-hours."]}}